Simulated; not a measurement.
{"formula": "SrCrO(AsO4)", "space_group": "C2/c", "property": "effective masses", "method": {"name": "r²SCAN+U without spin–orbit coupling or phonons, as the bare bands' conductivity masses, averaged over each edge's carriers at 300 K", "program": "The DFT code and BoltzTraP2 26.3.1"}, "notes": ["A carrier's mass is the harmonic mean over directions.", "The distance to the next band is the least at one k-point, among the states within 0.1 eV of the edge.", "The moments are held in their order, which a real crystal may have lost at 300 K. Another order, even of nearly the same energy, can halve or double a heavy mass.", "Values are capped at 50 mₑ. A heavier mass is only rough, and the interpolation's noise can make it far too light.", "These masses can depend strongly on the U, and with the same U two codes differed by a quarter in one of our tests. Real carriers in such a crystal may hop as small polarons, which are left out.", "The remaining notes are on the crystal's structure and ground state.", "In our tests on oxides, the gap in r²SCAN with a U missed measured ones by 0.5 eV on average, and was about as often too wide as too narrow.", "r²SCAN+U can choose the wrong magnetic order, or give one to a crystal that really has none."], "caution": "Some of these results are doubtful; see the notes after them.", "values": {"electron_mass_mₑ": 2.0, "electron_masses_by_direction_mₑ": {"at 3° from the normal to the bc plane": 1.3, "along b": 1.8, "at 3° from c": 4.9}, "electron_density_of_states_mass_mₑ": 2.0, "effective_density_of_conduction_states_at_300_K_per_cm3": 7.3e+19, "distance_to_the_next_conduction_band_of_its_spin_eV": 0.17, "hole_mass_mₑ": 3.4, "hole_masses_by_direction_mₑ": {"along c": 1.2, "normal to the bc plane": 22, "along b": "over 50"}, "hole_density_of_states_mass_mₑ": 9.4, "effective_density_of_valence_states_at_300_K_per_cm3": 7.2e+20, "distance_to_the_next_valence_band_of_its_spin_eV": 0.0}, "structure": {"cell": {"a": 6.819, "b": 9.055, "c": 7.138, "beta": 113.54}, "sites": [["Sr", "4e", 0, 0.3276, 0.25], ["Cr", "4a", 0, 0, 0], ["As", "4e", 0, 0.6875, 0.25], ["O", "4e", 0, 0.0666, 0.25], ["O", "8f", 0.1022, 0.2078, 0.6134], ["O", "8f", 0.1838, 0.425, 0.9219]], "relaxed_in": "r²SCAN+U (U = 1 eV on Cr)", "starting_structure": "a calculated one from the Alexandria database"}, "ground_state": {"method": "r²SCAN+U", "program": "dft", "energy_above_hull_meV_per_atom": 63, "magnetic_order": "antiferromagnetic"}, "notes_on_the_results": {"notes": ["Holes: 1.21 mₑ along c, 21.7 normal to the bc plane and 110 along b, with a harmonic mean of 3.40. Their density-of-states mass, with all bands and valleys, is 9.36 mₑ. Two bands of one spin meet at the edge, to within 5 meV.", "The gap of these bands, 1.80 eV, is well under HSE06's, 3.25, but HSE06 can overstate the gaps of such compounds, so either may be the nearer.", "The magnetic cell is twice as large as the crystal's primitive cell. That folds the bands, so the next band can be the same one, brought from another wavevector."], "on_the_method": {"known_error": "We have no test on magnets or on bands as narrow as its holes', whose masses depend strongly on the functional and the U, and whose real carriers often hop as small polarons."}}, "run_times": {"this_property": ["r²SCAN+U single point with band energies, 5 runs (32 atoms, 100 k-points, spin-polarised): from 45 s (bands at 50 k-points) to 2.1 min (bands at 320 k-points) on 16 vCPUs (AMD EPYC), summing to 7.7 min.", "BoltzTraP2, band interpolation and Boltzmann transport (32 atoms, 12 bands, 543 irreducible k-points): 7 s on 4 vCPUs (AMD EPYC).", "Together these used 2.1 vCPU-hours."]}}